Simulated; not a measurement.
{"formula": "Ba3AlF9", "space_group": "Pnma", "property": "point defect", "of": {"defect": "interstitial H"}, "method": {"name": "DD-RSH-CAM supercell at one k-point, with the atoms held where r²SCAN left them after a search in PBEsol, and corrected for its size", "program": "VASP 6.6.1, with our DFT code for the band gap and the permittivities, and pydefect 0.10.1 for the correction", "known_error": "Hydrogen's levels were 0.13 eV from measured ones on average in eight semiconductors, though in wide gaps it came out deep where a shallow state is also seen."}, "notes": ["Charges from +1 to −1 were calculated, in a supercell of 104 atoms whose images lie 11.1 Å apart. There, at one mean-value k-point, away from Γ, VASP relaxed eleven defect structures with PBEsol, and then, with r²SCAN, the best at each charge that the defect held. A relaxation stops, often at its first step in the second functional, once it is predicted to gain under 4 meV more in the first or 8 meV in the second, and that gain is counted. One that runs out of steps may have up to 50 meV left. The size correction (after Kumagai and Oba) uses a static permittivity of 8 to 55 by axis.", "Only its likeliest places were calculated, so a lower one may have been missed. Only the nearest neighbours are listed, so longer bonds may be left out.", "In our tests on seven alkali halides, DD-RSH-CAM's gap was within 0.45 eV of the measured one in five, and 0.8 and 1.3 eV too wide in the two fluorides. So this gap may be too wide, and levels may lie nearer one edge or both than is given.", "The remaining notes are on the crystal's structure and ground state.", "The gap of a halide in r²SCAN is typically 25 to 35% too narrow, by our tests."], "caution": "Some of these results are doubtful; see the notes after them.", "structure": {"cell": {"a": 10.072, "b": 5.543, "c": 14.835}, "sites": [["Ba", "4c", 0.053, 0.25, 0.1015], ["Ba", "4c", 0.1699, 0.25, 0.5429], ["Ba", "4c", 0.2653, 0.25, 0.8202], ["Al", "4c", 0.4788, 0.25, 0.1682], ["F", "4c", 0.1381, 0.25, 0.275], ["F", "4c", 0.3281, 0.25, 0.1011], ["F", "4c", 0.3601, 0.25, 0.6523], ["F", "8d", 0.0458, 0.0179, 0.4071], ["F", "8d", 0.0812, 0.5192, 0.7413], ["F", "8d", 0.1491, 0.0032, 0.9567]], "relaxed_in": "r²SCAN", "starting_structure": "a measured one from the Crystallography Open Database"}, "values": {"host_band_gap_eV": 12.75, "stable_charges": [1, -1], "transition_levels": [{"charges": "+1/-1", "above_valence_band_eV": 8.71, "below_conduction_band_eV": 4.03}]}, "ground_state": {"method": "r²SCAN", "program": "our DFT code", "energy_above_hull_meV_per_atom": 8, "magnetic_order": "none"}, "notes_on_the_results": {"notes": ["VASP then ran DD-RSH-CAM on three of the defect's structures and on the perfect cell, with the atoms held. Those are the states that were stable in r²SCAN or might become so, and the hybrid hasn't tested any other charge. The valence-band top is the perfect cell's highest level, moved by r²SCAN's step from its k-point to the true top, and the gap of 12.7 eV is DD-RSH-CAM's by our DFT code. DD-RSH-CAM's share of exact exchange falls from 100% at short range to 44% at long range, which is the inverse of the crystal's electronic permittivity, and is half way between at 0.3 Å.", "As the Fermi level rises through the gap, the defect's charge goes from +1 to −1. (+1/−1) lies 8.71 eV above the valence-band top and 4.03 eV below the conduction-band bottom. It takes more than one electron at once (negative U), and there the charge 0 lies 0.96 eV higher.", "Counting from the valence-band top, the study from r²SCAN's energies, in HSE06's gap of 8.9 eV, has (+1/−1) at 5.83 eV. That puts (+1/−1) 3.12 eV below HSE06's conduction-band bottom.", "At a charge of +1, it has 2 F at 1.15 Å, and one F atom has moved 1.2 Å towards it. At a charge of −1, it has 7 F at 2.41 to 2.92 Å and 4 Ba at 2.64 to 2.74 Å.", "At a charge of +1, DD-RSH-CAM leaves a force of 1.0 eV/Å, net of any in the perfect cell, on an atom, so that state might gain up to some tenths of an eV by relaxing."]}, "run_times": {"this_property": ["Our DFT code, r²SCAN DFPT permittivity and Born charges with their ground state (52 atoms, 12 k-points, further k-points of its own for the field's response): 57 s on 16 vCPUs (AMD EPYC).", "Our DFT code, RPA@r²SCAN dielectric matrix at one q-point with its ground state (52 atoms, 2 k-points, 3,455 empty bands, 100 eV screening cutoff): 3.3 min on 16 vCPUs (AMD EPYC).", "Our DFT code, DD-RSH-CAM single point (52 atoms, 8 k-points): 2.6 min on 32 vCPUs (Intel Xeon).", "Our DFT code, r²SCAN single point (52 atoms, 12 k-points): 26 s on 4 vCPUs (AMD EPYC).", "Our DFT code, HSE06 single point (52 atoms, 8 k-points): 2.5 min on 32 vCPUs (AMD EPYC).", "Our DFT code, r²SCAN single point with band energies (52 atoms, 30 k-points, bands at 4 k-points): 21 s on 16 vCPUs (AMD EPYC).", "Our DFT code, r²SCAN DFPT Γ-point phonons, permittivity and Born charges with their ground state (52 atoms, 12 k-points, further k-points of its own for the field's response): 3.6 min on 16 vCPUs (AMD EPYC).", "pydefect, finite-size charge corrections, 13 runs: 3 to 4 s each on 4 vCPUs (AMD EPYC), summing to 48 s.", "Its runs, timed or not, include those on the perfect crystal, and the semilocal search for the defect's structures."]}}